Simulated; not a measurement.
{"formula": "Ti6PdIn", "space_group": "Pm-3", "property": "magnetic ground state among collinear orders", "method": {"name": "r²SCAN", "program": "dft", "known_error": "On metals with no moment on V to Ni or in an f shell in our tests, it told rightly whether a magnet has a net moment or is an antiferromagnet in 4 of 7, gave moments to 7 of 18 that have no magnetic order, and made weak magnets' moments several times too large. Its competing phases and elements may have used one too. Put on one zero, their energies agreed within 0.13 meV per atom in nine of ten, but about one magnetic run in fifty ended in another state."}, "notes": ["The moments are spins alone, and a site's is that within a sphere whose radius is about 0.4 of its atom's shortest bond."], "caution": "Some of these results are doubtful; see the notes after them.", "structure": {"cell": {"a": 5.143}, "sites": [["Ti", "6f", 0.2402, 0, 0.5], ["Pd", "1a", 0, 0, 0], ["In", "1b", 0.5, 0.5, 0.5]], "relaxed_in": "r²SCAN", "starting_structure": "a calculated one from the Open Quantum Materials Database"}, "values": {"magnetic_order": "antiferromagnetic", "kind_of_order_is_decided_in_this_method": true, "net_moment_μB_per_formula_unit": 0.0, "site_moments_μB": {"Ti": [0.36, -0.36]}, "list_of_orders": [{"order": "the ground state's order (spins opposed in all of the Ti–Ti pairs at 2.65 Å)", "energy_meV_per_magnetic_atom": -4.2}, {"order": "no moments", "energy_meV_per_magnetic_atom": 0}]}, "ground_state": {"method": "r²SCAN", "program": "dft", "energy_above_hull_meV_per_atom": 24}, "notes_on_the_results": {"notes": ["By their coarse meshes of k-points, the list's energies can be several meV off.", "Spins are parallel out to 2.47 Å, and opposed in all of the Ti–Ti pairs at 2.67 Å and in half at 3.15 Å. The spins form (111) layers 1.5 Å apart, two up and two down. DFT often gives a metal weak moments that the real one lacks, so this one's may not be real.", "This is the lowest state found from nine collinear starts. The list's distances and energies, per Ti, are from rougher runs with fewer k-points, on the structure relaxed from parallel spins. With the two compared states relaxed and with the full k-points, this state lies 4.8 meV per Ti below the state without moments."]}}